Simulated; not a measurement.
{"material": "GaAs/Zn₀.₃₇₅Cd₀.₆₂₅S on GaAs(110)", "family": "junctions between semiconductors of different families", "design": {"substrate": "GaAs", "face": "110", "first": "GaAs", "second": "Zn0.375Cd0.625S"}, "junction": "GaAs/Zn₀.₃₇₅Cd₀.₆₂₅S on GaAs(110)", "substrate": "GaAs", "face": "110", "method": "VASP. Each layer is strained to the substrate's lattice and relaxed in r²SCAN+rVV10. Its band edges are HSE06's, plus the shift that spin–orbit coupling gives the valence edge in r²SCAN. A superlattice of the two, relaxed in r²SCAN, lines them up. An alloy's conduction edge is the centre of its lowest unfolded valley. Its valence edge comes from the centre of its cell's three top levels, split again by the standard three-band formula, with its parents' calculated splitting under this strain and the cell's own strength of spin–orbit coupling.", "check_against_measurements": {"summary": "Against 14 measured junctions between families, the barrier for holes missed by 0.38 eV on average and by up to 0.75. Ten have germanium or its tin alloy as one side, six of them from one laboratory, and all ten steps came out too large in size. Only two join a III–V to a II–VI, and both came out about 0.2 eV too small. The other two, with silicon and copper chloride, came out 0.6 eV too small, and silicon-rich layers were left out of these rules after that was seen. Ten were measured on (001), where the offset depends on the interface's make-up, and all were calculated on (110). Barriers for electrons missed by 0.34 on average, their changes were no better than predicting none, and the gaps weren't scored.", "properties": {"barrier for holes": {"bar": "missed, with values 0.38 eV off on average against a bar of 0.34, though its error in a change is 0.17 where predicting no change has 0.49", "least_change_taken_as_resolved": "0.65 eV"}}, "failed": {"barrier for electrons": "an error in a change of 0.34 eV, against a bar of 0.17 and 0.33 for predicting no change"}}, "limits": "The atoms are at rest and the interfaces abrupt. Each layer is taken as coherent and uniform, whether or not it could be grown so. This method's gaps are mostly too small, by up to about 0.3 eV in cubic III–V compounds, 0.5 in cubic II–VI ones and 0.9 in ZnO, so it can close a narrow gap that is really open. Real interfaces between families mix and dope each other, which is left out. Against the centre of the top levels in cells of 256 atoms, in r²SCAN without spin–orbit coupling, an alloy's valence edge was mostly within 0.04 eV, but up to 0.12 too low in alloys of very unlike anions, whose highest, partly localised level lay up to 0.18 above it. The small cell also mixes the valleys, so the conduction edge can lie 0.3 eV above the cell's lowest level, and is then uncertain by about 0.1.", "definition": "A barrier is the step in energy that a carrier meets in passing from the first layer into the second, as the mean of the superlattice's two interfaces. For electrons it is the second layer's conduction edge less the first's, and for holes the first layer's valence edge less the second's.", "barriers_eV": {"HSE06": {"electrons": -0.336, "holes": 1.377}, "HSE06 with spin–orbit coupling": {"electrons": -0.336, "holes": 1.474}}, "alignment_as_calculated": "of type II, with electrons in the second layer and holes in the first, whose edges lie 0.97 eV apart, though its smaller barrier is near enough to zero for the method's error to change the type", "first_layer": {"material": "GaAs", "cell": "four atoms", "unstrained_a_by_Vegards_law_A": 5.651, "mean_strain_in_plane_percent": 0.0, "strain_along_growth_axis_percent": -0.0, "mean_tensile_stress_in_plane_GPa": -0.0, "mean_bond_lengths_A": {"Ga–As": 2.447}, "band_gap_eV": {"HSE06": 1.412, "HSE06 with spin–orbit coupling": 1.304}, "HSE06_valleys_above_conduction_edge_eV": {"Γ": [-0.0], "L": [0.35, 0.35, 0.35, 0.35], "Δ": [0.62, 0.62, 0.62], "X": [0.65, 0.65, 0.65]}, "r2SCAN_splitting_of_top_two_valence_bands_eV": 0.0, "structure_before_relaxing": {"cell_A": [[3.996, 0.0, 0.0], [0.0, 5.651, 0.0], [0.0, 0.0, 3.996]], "symbols": ["Ga", "As", "Ga", "As"], "positions_A": [[0.0, 0.0, 0.999], [0.0, 1.413, 2.997], [1.998, 2.826, 2.997], [1.998, 4.238, 0.999]]}, "structure_after_relaxing": {"cell_A": [[3.996, 0.0, 0.0], [0.0, 5.651, 0.0], [0.0, 0.0, 3.996]], "symbols": ["Ga", "As", "Ga", "As"], "positions_A": [[0.0, 0.0, 0.999], [0.0, 1.413, 2.997], [1.998, 2.826, 2.997], [1.998, 4.238, 0.999]]}}, "second_layer": {"material": "Zn0.375Cd0.625S", "cell": "one special quasirandom structure of 32 atoms", "unstrained_a_by_Vegards_law_A": 5.678, "mean_strain_in_plane_percent": -0.48, "strain_along_growth_axis_percent": 0.23, "mean_tensile_stress_in_plane_GPa": -0.6, "mean_bond_lengths_A": {"Cd–S": 2.521, "Zn–S": 2.348}, "band_gap_eV": {"HSE06": 2.454, "HSE06 with spin–orbit coupling": 2.442}, "HSE06_valleys_above_conduction_edge_eV": {"Γ": [0.0], "L": [1.73, 1.73, 1.69, 1.69], "X": [1.93, 1.93, 1.85], "Δ": [2.06, 2.06, 2.02]}, "splitting_of_top_two_valence_bands_from_its_parents_under_this_strain_eV": 0.02, "small_cells_own_highest_level_above_the_valence_edge_eV": 0.006, "structure_before_relaxing": {"cell_A": [[7.992, 0.0, 0.0], [0.0, 11.302, 0.0], [0.0, 0.0, 8.053]], "symbols": ["Zn", "S", "Zn", "S", "Cd", "S", "Zn", "S", "Zn", "S", "Cd", "S", "Zn", "S", "Cd", "S", "Cd", "S", "Cd", "S", "Cd", "S", "Cd", "S", "Zn", "S", "Cd", "S", "Cd", "S", "Cd", "S"], "positions_A": [[0.0, 0.0, 1.007], [0.0, 1.413, 3.02], [1.998, 2.826, 3.02], [1.998, 4.238, 1.007], [0.0, 0.0, 5.033], [0.0, 1.413, 7.046], [1.998, 2.826, 7.046], [1.998, 4.238, 5.033], [0.0, 5.651, 1.007], [0.0, 7.064, 3.02], [1.998, 8.476, 3.02], [1.998, 9.889, 1.007], [0.0, 5.651, 5.033], [0.0, 7.064, 7.046], [1.998, 8.476, 7.046], [1.998, 9.889, 5.033], [3.996, 0.0, 1.007], [3.996, 1.413, 3.02], [5.994, 2.826, 3.02], [5.994, 4.238, 1.007], [3.996, 0.0, 5.033], [3.996, 1.413, 7.046], [5.994, 2.826, 7.046], [5.994, 4.238, 5.033], [3.996, 5.651, 1.007], [3.996, 7.064, 3.02], [5.994, 8.476, 3.02], [5.994, 9.889, 1.007], [3.996, 5.651, 5.033], [3.996, 7.064, 7.046], [5.994, 8.476, 7.046], [5.994, 9.889, 5.033]]}, "structure_after_relaxing": {"cell_A": [[7.992, 0.0, 0.0], [0.0, 11.302, 0.0], [0.0, 0.0, 8.048]], "symbols": ["Zn", "S", "Zn", "S", "Cd", "S", "Zn", "S", "Zn", "S", "Cd", "S", "Zn", "S", "Cd", "S", "Cd", "S", "Cd", "S", "Cd", "S", "Cd", "S", "Zn", "S", "Cd", "S", "Cd", "S", "Cd", "S"], "positions_A": [[0.038, 0.078, 1.006], [0.12, 1.453, 2.891], [1.957, 2.902, 2.971], [1.992, 4.243, 1.006], [0.035, 0.096, 5.03], [0.12, 1.453, 7.169], [1.957, 2.902, 7.089], [1.86, 4.1, 5.03], [0.038, 5.582, 1.006], [0.016, 6.805, 3.021], [1.954, 8.405, 2.971], [1.877, 9.967, 1.006], [0.037, 5.567, 5.03], [0.016, 6.805, 7.039], [1.954, 8.405, 7.089], [1.998, 9.828, 5.03], [3.971, 0.07, 1.006], [3.88, 1.59, 3.016], [6.039, 2.886, 2.97], [5.988, 4.436, 1.006], [3.965, 0.08, 5.03], [3.88, 1.59, 7.044], [6.039, 2.886, 7.09], [6.097, 4.305, 5.03], [3.948, 5.588, 1.006], [3.992, 6.942, 2.894], [6.049, 8.413, 2.972], [6.123, 10.025, 1.006], [3.922, 5.583, 5.03], [3.992, 6.942, 7.166], [6.049, 8.413, 7.088], [5.999, 9.887, 5.03]]}}, "superlattice_before_relaxing": {"cell_A": [[7.992, 0.0, 0.0], [0.0, 11.302, 0.0], [0.0, 0.0, 32.08]], "symbols": ["Ga", "As", "Ga", "As", "Ga", "As", "Ga", "As", "Ga", "As", "Ga", "As", "Ga", "As", "Ga", "As", "Ga", "As", "Ga", "As", "Ga", "As", "Ga", "As", "Ga", "As", "Ga", "As", "Ga", "As", "Ga", "As", "Ga", "As", "Ga", "As", "Ga", "As", "Ga", "As", "Ga", "As", "Ga", "As", "Ga", "As", "Ga", "As", "Ga", "As", "Ga", "As", "Ga", "As", "Ga", "As", "Ga", "As", "Ga", "As", "Ga", "As", "Ga", "As", "Zn", "S", "Zn", "S", "Cd", "S", "Zn", "S", "Zn", "S", "Cd", "S", "Zn", "S", "Cd", "S", "Cd", "S", "Cd", "S", "Cd", "S", "Cd", "S", "Zn", "S", "Cd", "S", "Cd", "S", "Cd", "S", "Zn", "S", "Zn", "S", "Cd", "S", "Zn", "S", "Zn", "S", "Cd", "S", "Zn", "S", "Cd", "S", "Cd", "S", "Cd", "S", "Cd", "S", "Cd", "S", "Zn", "S", "Cd", "S", "Cd", "S", "Cd", "S"], "positions_A": [[0.0, 0.0, 0.999], [0.0, 1.413, 2.997], [1.998, 2.826, 2.997], [1.998, 4.238, 0.999], [0.0, 0.0, 4.995], [0.0, 1.413, 6.993], [1.998, 2.826, 6.993], [1.998, 4.238, 4.995], [0.0, 0.0, 8.991], [0.0, 1.413, 10.989], [1.998, 2.826, 10.989], [1.998, 4.238, 8.991], [0.0, 0.0, 12.987], [0.0, 1.413, 14.984], [1.998, 2.826, 14.984], [1.998, 4.238, 12.987], [0.0, 5.651, 0.999], [0.0, 7.064, 2.997], [1.998, 8.476, 2.997], [1.998, 9.889, 0.999], [0.0, 5.651, 4.995], [0.0, 7.064, 6.993], [1.998, 8.476, 6.993], [1.998, 9.889, 4.995], [0.0, 5.651, 8.991], [0.0, 7.064, 10.989], [1.998, 8.476, 10.989], [1.998, 9.889, 8.991], [0.0, 5.651, 12.987], [0.0, 7.064, 14.984], [1.998, 8.476, 14.984], [1.998, 9.889, 12.987], [3.996, 0.0, 0.999], [3.996, 1.413, 2.997], [5.994, 2.826, 2.997], [5.994, 4.238, 0.999], [3.996, 0.0, 4.995], [3.996, 1.413, 6.993], [5.994, 2.826, 6.993], [5.994, 4.238, 4.995], [3.996, 0.0, 8.991], [3.996, 1.413, 10.989], [5.994, 2.826, 10.989], [5.994, 4.238, 8.991], [3.996, 0.0, 12.987], [3.996, 1.413, 14.984], [5.994, 2.826, 14.984], [5.994, 4.238, 12.987], [3.996, 5.651, 0.999], [3.996, 7.064, 2.997], [5.994, 8.476, 2.997], [5.994, 9.889, 0.999], [3.996, 5.651, 4.995], [3.996, 7.064, 6.993], [5.994, 8.476, 6.993], [5.994, 9.889, 4.995], [3.996, 5.651, 8.991], [3.996, 7.064, 10.989], [5.994, 8.476, 10.989], [5.994, 9.889, 8.991], [3.996, 5.651, 12.987], [3.996, 7.064, 14.984], [5.994, 8.476, 14.984], [5.994, 9.889, 12.987], [0.038, 0.078, 16.989], [0.12, 1.453, 18.874], [1.957, 2.902, 18.954], [1.992, 4.243, 16.989], [0.035, 0.096, 21.013], [0.12, 1.453, 23.153], [1.957, 2.902, 23.073], [1.86, 4.1, 21.013], [0.038, 5.582, 16.989], [0.016, 6.805, 19.004], [1.954, 8.405, 18.954], [1.877, 9.967, 16.989], [0.037, 5.567, 21.013], [0.016, 6.805, 23.023], [1.954, 8.405, 23.073], [1.998, 9.828, 21.013], [3.971, 0.07, 16.989], [3.88, 1.59, 19.0], [6.039, 2.886, 18.954], [5.988, 4.436, 16.989], [3.965, 0.08, 21.013], [3.88, 1.59, 23.027], [6.039, 2.886, 23.073], [6.097, 4.305, 21.013], [3.948, 5.588, 16.989], [3.992, 6.942, 18.878], [6.049, 8.413, 18.956], [6.123, 10.025, 16.989], [3.922, 5.583, 21.013], [3.992, 6.942, 23.149], [6.049, 8.413, 23.071], [5.999, 9.887, 21.013], [0.038, 0.078, 25.038], [0.12, 1.453, 26.922], [1.957, 2.902, 27.002], [1.992, 4.243, 25.037], [0.035, 0.096, 29.062], [0.12, 1.453, 31.201], [1.957, 2.902, 31.121], [1.86, 4.1, 29.062], [0.038, 5.582, 25.037], [0.016, 6.805, 27.052], [1.954, 8.405, 27.002], [1.877, 9.967, 25.038], [0.037, 5.567, 29.062], [0.016, 6.805, 31.071], [1.954, 8.405, 31.121], [1.998, 9.828, 29.062], [3.971, 0.07, 25.038], [3.88, 1.59, 27.048], [6.039, 2.886, 27.002], [5.988, 4.436, 25.037], [3.965, 0.08, 29.062], [3.88, 1.59, 31.075], [6.039, 2.886, 31.121], [6.097, 4.305, 29.062], [3.948, 5.588, 25.038], [3.992, 6.942, 26.926], [6.049, 8.413, 27.004], [6.123, 10.025, 25.037], [3.922, 5.583, 29.062], [3.992, 6.942, 31.197], [6.049, 8.413, 31.119], [5.999, 9.887, 29.062]]}, "superlattice_after_relaxing": {"cell_A": [[7.992, 0.0, 0.0], [0.0, 11.302, 0.0], [0.0, 0.0, 32.08]], "symbols": ["Ga", "As", "Ga", "As", "Ga", "As", "Ga", "As", "Ga", "As", "Ga", "As", "Ga", "As", "Ga", "As", "Ga", "As", "Ga", "As", "Ga", "As", "Ga", "As", "Ga", "As", "Ga", "As", "Ga", "As", "Ga", "As", "Ga", "As", "Ga", "As", "Ga", "As", "Ga", "As", "Ga", "As", "Ga", "As", "Ga", "As", "Ga", "As", "Ga", "As", "Ga", "As", "Ga", "As", "Ga", "As", "Ga", "As", "Ga", "As", "Ga", "As", "Ga", "As", "Zn", "S", "Zn", "S", "Cd", "S", "Zn", "S", "Zn", "S", "Cd", "S", "Zn", "S", "Cd", "S", "Cd", "S", "Cd", "S", "Cd", "S", "Cd", "S", "Zn", "S", "Cd", "S", "Cd", "S", "Cd", "S", "Zn", "S", "Zn", "S", "Cd", "S", "Zn", "S", "Zn", "S", "Cd", "S", "Zn", "S", "Cd", "S", "Cd", "S", "Cd", "S", "Cd", "S", "Cd", "S", "Zn", "S", "Cd", "S", "Cd", "S", "Cd", "S"], "positions_A": [[0.01, 0.108, 1.097], [-0.003, 1.577, 3.042], [1.996, 2.982, 3.025], [1.995, 4.285, 0.965], [-0.003, 0.141, 5.028], [-0.002, 1.565, 7.017], [1.996, 2.979, 7.019], [1.997, 4.398, 5.019], [0.001, 0.15, 9.01], [-0.0, 1.556, 11.01], [2.0, 2.968, 11.034], [1.998, 4.381, 9.028], [0.0, 0.155, 13.013], [-0.002, 1.516, 15.032], [1.982, 2.926, 14.976], [1.996, 4.405, 13.027], [0.016, 5.691, 1.029], [0.004, 7.22, 2.963], [1.993, 8.638, 3.071], [1.99, 10.024, 1.09], [-0.003, 5.809, 4.985], [0.001, 7.208, 7.002], [1.996, 8.62, 7.045], [1.995, 10.037, 5.063], [0.002, 5.797, 9.005], [0.003, 7.221, 10.999], [2.0, 8.63, 11.018], [1.998, 10.042, 9.026], [0.003, 5.817, 12.999], [0.013, 7.111, 15.061], [1.984, 8.528, 14.942], [1.998, 10.037, 13.02], [3.974, 0.11, 1.084], [3.994, 1.573, 3.035], [5.992, 2.982, 3.092], [5.985, 4.377, 1.123], [3.996, 0.14, 5.02], [3.996, 1.567, 7.006], [5.994, 2.977, 7.042], [5.992, 4.4, 5.064], [3.995, 0.149, 8.994], [3.998, 1.551, 10.989], [5.993, 2.967, 11.009], [5.994, 4.389, 9.027], [3.999, 0.152, 12.99], [4.006, 1.594, 14.94], [6.018, 2.941, 14.907], [6.001, 4.412, 12.977], [3.967, 5.703, 1.084], [3.985, 7.224, 3.005], [5.992, 8.641, 3.018], [5.992, 10.052, 1.029], [3.995, 5.81, 5.011], [3.993, 7.212, 7.019], [5.994, 8.618, 7.036], [5.993, 10.025, 5.037], [3.994, 5.796, 9.013], [3.995, 7.216, 11.005], [5.994, 8.628, 11.025], [5.994, 10.041, 9.025], [3.998, 5.824, 13.014], [3.993, 7.155, 15.058], [6.02, 8.525, 14.982], [5.998, 10.027, 13.04], [0.024, -0.027, 16.9], [0.124, 1.3, 18.837], [1.962, 2.755, 18.935], [1.999, 4.181, 17.004], [0.04, -0.042, 20.985], [0.122, 1.304, 23.127], [1.962, 2.751, 23.051], [1.862, 3.944, 20.997], [0.031, 5.56, 16.947], [0.015, 6.654, 19.027], [1.961, 8.245, 18.868], [1.89, 9.828, 16.888], [0.033, 5.402, 21.009], [0.014, 6.657, 23.004], [1.954, 8.265, 23.011], [1.998, 9.675, 20.935], [3.994, -0.027, 16.931], [3.885, 1.448, 18.988], [6.043, 2.749, 18.836], [5.997, 4.293, 16.821], [3.962, -0.061, 21.004], [3.879, 1.432, 23.029], [6.037, 2.733, 23.02], [6.101, 4.129, 20.937], [3.969, 5.561, 16.895], [4.003, 6.779, 18.878], [6.05, 8.252, 18.929], [6.121, 9.843, 16.936], [3.929, 5.416, 21.007], [3.993, 6.797, 23.125], [6.048, 8.272, 23.023], [6.0, 9.751, 20.967], [0.038, -0.072, 25.01], [0.122, 1.308, 26.893], [1.961, 2.757, 26.965], [1.996, 4.095, 25.007], [0.037, -0.057, 29.029], [0.106, 1.334, 31.172], [1.969, 2.79, 31.119], [1.867, 3.934, 29.026], [0.034, 5.427, 25.012], [0.014, 6.639, 27.034], [1.952, 8.246, 26.965], [1.875, 9.81, 24.997], [0.032, 5.392, 29.042], [0.004, 6.76, 30.996], [1.958, 8.388, 31.184], [1.994, 9.676, 29.02], [3.969, -0.08, 25.051], [3.877, 1.437, 27.07], [6.037, 2.735, 26.977], [5.988, 4.274, 24.999], [3.956, -0.071, 29.094], [3.87, 1.374, 31.184], [6.0, 2.788, 31.199], [6.095, 4.123, 29.065], [3.955, 5.44, 25.012], [3.992, 6.779, 26.911], [6.049, 8.252, 26.956], [6.122, 9.875, 24.997], [3.927, 5.413, 29.047], [3.996, 6.866, 31.141], [6.034, 8.4, 31.119], [5.995, 9.76, 28.981]]}, "run_times": ["r²SCAN+rVV10 relaxation of a strained layer in VASP, 2 runs (4 to 32 atoms): 31 to 3,207 s each on 16 vCPUs (AMD EPYC).", "r²SCAN and HSE06 levels of a strained layer in VASP, 2 runs (4 to 32 atoms): 118 to 1,796 s each on 16 vCPUs (AMD EPYC).", "r²SCAN levels of a strained layer, without and with spin–orbit coupling, in VASP, 2 runs (4 to 32 atoms): 30 to 834 s each on 16 vCPUs (AMD EPYC).", "r²SCAN relaxation of the superlattice in VASP, 2 runs (128 atoms): 1,591 to 7,128 s each on 60 vCPUs (AMD EPYC, Intel Xeon)."]}